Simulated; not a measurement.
{"series": "Ru(EtCp)2* → Ru(EtCp)* + (EtCp)* (EtCp is ethylcyclopentadienyl, C7H9), on the clean faces of conductors", "what_changes": "the face", "about": "These values are gathered from the members' own records, and the series may have further members that aren't given here. A pair of members is compared in the methods that have both. The methods disagree on it if two put it in opposite orders, each by more than any stated margin, and it's otherwise too close to tell if one is within that margin. Signs are counted likewise. A percentage is null where the mean size is within the margin. Agreement between methods doesn't show that they're right.", "quantities": [{"quantity": "the reaction's energy, in eV", "methods_and_checks": ["Plane-wave PAW DFT. rev-vdW-DF2 made the structures and vibrations, from starts that learned potentials proposed, and r²SCAN+rVV10, optB88-vdW and RPBE are single points on those structures. optB88-vdW is close kin to rev-vdW-DF2, so their agreement shows little, and RPBE has no dispersion, so it binds large fragments too weakly. A star marks what is adsorbed. Each fragment is alone in its cell on a clean face, where a film that grows is crowded and rough. Energies are electronic, with no zero-point energy unless they say so. Against 9 binding energies of H, O and small molecules on Ru, Rh and Ir, derived from measurements, the mean absolute error was 0.33 eV (29% of the mean size) in rev-vdW-DF2, 0.49 (43%) in r²SCAN+rVV10, 0.33 (29%) in optB88-vdW and 0.29 (25%) in RPBE. In rev-vdW-DF2, all of them were too strong. RPBE's error is mostly that of NH₃ and two alkanes, which it binds too weakly or not at all. In rev-vdW-DF2, 7 differences between them of over 0.2 eV (0.61 on average) were 25% off, and 100% had the right sign. So rev-vdW-DF2 missed our pass mark (0.2 eV and 25%, with differences under 50% off and 85% right in sign). Trends between faces are barely tested. No measured case had a halogen, a precursor or a large ligand, or was on Mo or a compound. In all 26 whole reactions that were checked against tabulated enthalpies (of metal halides, carbonyls and RuO₄), all four methods put the way from the gaseous precursor to the film too far uphill, by a mean 1.6 to 1.9 eV a molecule (47% to 57% of the mean size). Their spread doesn't show this error, and how it's shared among the steps is unknown."], "members": [{"member": "CsCl-type RuSi(110)", "note": "Ru(EtCp)2* is taken as it lands from the gas, with no full bond from its Ru to the slab. A form with one may be much lower, and may be the one in which it lands on another face.", "rev-vdW-DF2": -0.88, "r²SCAN+rVV10": -0.92, "optB88-vdW": -0.74, "RPBE": 0.08}, {"member": "Ru(0001)", "note": "Ru(EtCp)2* is taken as it lands from the gas, with no full bond from its Ru to the slab. A form with one may be much lower, and may be the one in which it lands on another face.", "rev-vdW-DF2": -2.26, "r²SCAN+rVV10": -2.43, "optB88-vdW": -2.22, "RPBE": -1.53}, {"member": "Ru(10-11)", "note": "Ru(EtCp)2* is taken as it lands from the gas, with no full bond from its Ru to the slab. A form with one may be much lower, and may be the one in which it lands on another face.", "rev-vdW-DF2": -3.01, "r²SCAN+rVV10": -3.2, "optB88-vdW": -2.94, "RPBE": -2.27}, {"member": "Ru(10-15)", "note": "Ru(EtCp)2* has a ring that lies on the slab, and holds its Ru by only one carbon, so it's well on the way to splitting. Ru(EtCp)* has a ring that lies on the slab, and holds its Ru by only one carbon, so it's well on the way to splitting.", "rev-vdW-DF2": -2.4, "r²SCAN+rVV10": -2.47, "optB88-vdW": -2.44, "RPBE": -2.67}, {"member": "RuAl(100)", "note": "Ru(EtCp)2* is taken as it lands from the gas, with no full bond from its Ru to the slab. A form with one may be much lower, and may be the one in which it lands on another face.", "rev-vdW-DF2": -1.85, "r²SCAN+rVV10": -1.56, "optB88-vdW": -1.94, "RPBE": -1.42}, {"member": "RuAl(110)", "note": "Ru(EtCp)2* is taken as it lands from the gas, with no full bond from its Ru to the slab. A form with one may be much lower, and may be the one in which it lands on another face.", "rev-vdW-DF2": -1.84, "r²SCAN+rVV10": -2.02, "optB88-vdW": -1.7, "RPBE": -1.18}], "agreement": {"margin": 0.05, "all methods but RPBE": {"on_each_member's_sign": {"agree": 6, "disagree": 0}, "on_each_pair's_order": {"agree": 13, "disagree": 1, "too_close_to_tell": 1}}, "all methods": {"on_each_member's_sign": {"agree": 5, "disagree": 1}, "on_each_pair's_order": {"agree": 12, "disagree": 2, "too_close_to_tell": 1}}, "r²SCAN+rVV10 against rev-vdW-DF2": {"on_each_member's_sign": {"agree": 6, "disagree": 0}, "on_each_pair's_order": {"agree": 13, "disagree": 0, "too_close_to_tell": 2}, "mean_difference": -0.06, "mean_absolute_difference_as_percent_of_the_mean_size": 7.7, "mean_absolute_difference_in_changes_between_members_as_percent_of_their_mean_size": 22.9}, "optB88-vdW against rev-vdW-DF2": {"on_each_member's_sign": {"agree": 6, "disagree": 0}, "on_each_pair's_order": {"agree": 14, "disagree": 0, "too_close_to_tell": 1}, "mean_difference": 0.0433, "mean_absolute_difference_as_percent_of_the_mean_size": 4.2, "mean_absolute_difference_in_changes_between_members_as_percent_of_their_mean_size": 13.5}, "RPBE against rev-vdW-DF2": {"on_each_member's_sign": {"agree": 5, "disagree": 1}, "on_each_pair's_order": {"agree": 13, "disagree": 1, "too_close_to_tell": 1}, "mean_difference": 0.542, "mean_absolute_difference_as_percent_of_the_mean_size": 31.0, "mean_absolute_difference_in_changes_between_members_as_percent_of_their_mean_size": 56.1}}}, {"quantity": "the barrier, as the rise from the reactants to the highest of them, the top and the products, in eV", "methods_and_checks": ["Plane-wave PAW DFT. rev-vdW-DF2 made the structures and vibrations, from starts that learned potentials proposed, and r²SCAN+rVV10, optB88-vdW and RPBE are single points on those structures. optB88-vdW is close kin to rev-vdW-DF2, so their agreement shows little, and RPBE has no dispersion, so it binds large fragments too weakly. A star marks what is adsorbed. Each fragment is alone in its cell on a clean face, where a film that grows is crowded and rough. Energies are electronic, with no zero-point energy unless they say so. Against 15 barriers of small molecules on Ru, Rh, Ir and NiAl, derived from measurements (three are those of functionals that match molecular beams, one of them RPBE), the mean absolute error was 0.41 eV (46% of the mean size) in rev-vdW-DF2, 0.50 (55%) in r²SCAN+rVV10, 0.35 (39%) in optB88-vdW and 0.16 (18%) in RPBE. On average rev-vdW-DF2 put the 7 from the gas 0.56 eV (77%) too low, the 5 splittings on the surface 0.29 eV (31%) too low and the 3 recombinations 0.28 eV (22%) too high. In rev-vdW-DF2, 29 differences between them of over 0.2 eV (0.87 on average) were 58% off, and 86% had the right sign. So rev-vdW-DF2 missed our pass mark (0.2 eV and 25%, with differences under 50% off and 85% right in sign). RPBE met it. Trends between faces are barely tested. No measured case had a halogen, a precursor or a large ligand, or was on Mo or a silicide. In all 26 whole reactions that were checked against tabulated enthalpies (of metal halides, carbonyls and RuO₄), all four methods put the way from the gaseous precursor to the film too far uphill, by a mean 1.6 to 1.9 eV a molecule (47% to 57% of the mean size). Their spread doesn't show this error, and how it's shared among the steps is unknown."], "members": [{"member": "CsCl-type RuSi(110)", "note": "The saddle's mode hardly changes the reacting Ru–C distance, so it's mainly another motion, such as a turn, a slide or an approach to the slab. Ru(EtCp)2* is taken as it lands from the gas, with no full bond from its Ru to the slab. A form with one may be much lower, and may be the one in which it lands on another face.", "rev-vdW-DF2": 2.07, "r²SCAN+rVV10": 2.13, "optB88-vdW": 2.06, "RPBE": 2.57}, {"member": "Ru(0001)", "note": "The saddle's mode hardly changes the reacting Ru–C distance, so it's mainly another motion, such as a turn, a slide or an approach to the slab. Ru(EtCp)2* is taken as it lands from the gas, with no full bond from its Ru to the slab. A form with one may be much lower, and may be the one in which it lands on another face.", "rev-vdW-DF2": 1.25, "r²SCAN+rVV10": 1.25, "optB88-vdW": 1.31, "RPBE": 1.61}, {"member": "Ru(10-11)", "note": "The saddle's mode hardly changes the reacting Ru–C distance, so it's mainly another motion, such as a turn, a slide or an approach to the slab. Ru(EtCp)2* is taken as it lands from the gas, with no full bond from its Ru to the slab. A form with one may be much lower, and may be the one in which it lands on another face.", "rev-vdW-DF2": 1.39, "r²SCAN+rVV10": 1.42, "optB88-vdW": 1.33, "RPBE": 1.43}, {"member": "Ru(10-15)", "note": "Ru(EtCp)2* has a ring that lies on the slab, and holds its Ru by only one carbon, so it's well on the way to splitting. Ru(EtCp)* has a ring that lies on the slab, and holds its Ru by only one carbon, so it's well on the way to splitting.", "rev-vdW-DF2": 0.05, "r²SCAN+rVV10": 0.08, "optB88-vdW": 0.0, "RPBE": 0.0}, {"member": "RuAl(110)", "note": "The saddle's mode hardly changes the reacting Ru–C distance, so it's mainly another motion, such as a turn, a slide or an approach to the slab. Ru(EtCp)2* is taken as it lands from the gas, with no full bond from its Ru to the slab. A form with one may be much lower, and may be the one in which it lands on another face.", "r²SCAN+rVV10": 1.97, "optB88-vdW": 1.93, "RPBE": 2.21}]}]}